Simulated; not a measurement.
{"formula": "NaW2O5(AsO4)", "space_group": "P2_12_12_1", "property": "point defect", "of": {"defect": "F on O's site", "site": ["O", "4a", 0.048, 0.7514, 0.8991]}, "method": {"name": "HSE06 supercell at one k-point, with the atoms held where r²SCAN left them after a search in PBEsol, and corrected for its size", "program": "VASP 6.6.1, with our DFT code for the band gap and the permittivities, and pydefect 0.10.1 for the correction"}, "notes": ["Only the nearest neighbours are listed, so longer bonds may be left out.", "In such a compound of W, HSE06's gap may be too wide as well as too narrow, and the levels' depths err with it.", "The remaining notes are on the crystal's structure and ground state.", "The gap in r²SCAN is typically 20 to 30% too narrow, by our tests."], "caution": "Some of these results are doubtful; see the notes after them.", "values": {"host_band_gap_eV": 3.22, "stable_charges": [1, 0], "further_charges_may_be_stable": true, "transition_levels": [{"charges": "+1/0", "above_valence_band_eV": null, "below_conduction_band_eV": null}]}, "structure": {"cell": {"a": 4.91, "b": 8.693, "c": 16.613}, "sites": [["Na", "4a", 0.18, 0.0179, 0.3908], ["W", "4a", 0.1116, 0.1091, 0.6547], ["W", "4a", 0.1389, 0.6178, 0.4567], ["As", "4a", 0.1308, 0.2292, 0.2293], ["O", "4a", 0.0131, 0.2709, 0.1381], ["O", "4a", 0.048, 0.7514, 0.8991], ["O", "4a", 0.1048, 0.649, 0.7457], ["O", "4a", 0.1048, 0.7521, 0.1965], ["O", "4a", 0.1295, 0.4466, 0.8708], ["O", "4a", 0.1356, 0.9726, 0.0822], ["O", "4a", 0.1542, 0.2028, 0.9781], ["O", "4a", 0.2195, 0.4987, 0.0285], ["O", "4a", 0.2206, 0.0453, 0.2437]], "relaxed_in": "r²SCAN", "starting_structure": "a calculated one from the Materials Project"}, "ground_state": {"method": "r²SCAN", "program": "our DFT code", "energy_above_hull_meV_per_atom": 0, "magnetic_order": "none"}, "notes_on_the_results": {"notes": ["Charges from +1 to −1 were calculated, in a supercell of 104 atoms whose images lie 9.8 Å apart. There, at one mean-value k-point, away from Γ, VASP relaxed eleven defect structures with PBEsol, and then, with r²SCAN, the best at each charge that the defect held. A relaxation stops, often at its first step in the second functional, once it is predicted to gain under 4 meV more in the first or 8 meV in the second, and that gain is counted. One that runs out of steps may have up to 50 meV left. The size correction (after Kumagai and Oba) uses a static permittivity of 14 to 114 by axis. Of three sites it is on the one that is lowest at a charge of +1, by 0.53 and 0.61 eV in PBEsol. Its other charges were started only there, and on another site its levels may differ. Of the nine sites that O has, only three were calculated.", "VASP then ran HSE06 on three of the defect's structures and on the perfect cell, with the atoms held. Those are the states that were stable in r²SCAN or might become so, and the hybrid hasn't tested any other charge. The valence-band top is the perfect cell's highest level, moved by r²SCAN's step from its k-point to the true top, and the gap of 3.2 eV is HSE06's by our DFT code. These values leave out spin–orbit coupling, which narrows the ground state's gap by 0.02 eV.", "As the Fermi level rises through the gap, the defect's charge goes from +1 to 0. (+1/0) isn't settled: at a charge of 0, the study in r²SCAN, with self-interaction taken out, traps its electron, and the hybrid binds it less than that study does, and by under 0.6 eV if at all, on a structure from that study. It isn't known whether the defect can turn negative.", "Counting from the valence-band top, the study from r²SCAN's energies, in the same gap, has (+1/0) at 2.80 eV. That study's energy at a charge of 0 isn't plain r²SCAN's, whose self-interaction tends to spread a carrier. The trapped electron's energy is taken from its orbital, as calculated in the same structure without that carrier. Not all of that study's levels are settled.", "At a charge of +1, it has 1 W at 1.91 Å, where O had 1 W at 1.72 Å.", "With self-interaction taken out, the study in r²SCAN traps an electron 0.42 eV from the conduction-band bottom, at a charge of 0. Methods can differ by half an eV or more on such a carrier, even on one structure.", "At a charge of −1 the extra electrons spread widely from each of the search's usual starting structures that settled in PBEsol, whose conduction band lies too low. So three distorted starting structures were relaxed again at a k-point where that band lies 0.38 eV higher. None gave a settled structure with those electrons localised in the gap. A DX centre isn't ruled out.", "These further numbers aren't settled. A state at a charge of 0 isn't counted, since a carrier is bound less than in r²SCAN with its self-interaction taken out. If it is counted, then by HSE06's own states, at +1 and 0, (+1/0) lies 0.28 eV below the conduction-band bottom. The energy of so spread an electron depends on the cell. At its one k-point, the perfect crystal's lowest empty level lies 0.00 eV above the conduction-band bottom, and the electron gains up to 0.09 eV by exchange with itself.", "No starting structure put a second electron into the first one's distortion, so a state with two may lie lower than any here, which would deepen its level or add one."], "on_the_method": {"known_error": "Twenty donors' levels were 0.13 eV from measured ones on average, but the eight deeper than 0.1 eV were 0.3 off and the worst 1.2."}}, "run_times": {"this_property": ["Our DFT code, r²SCAN single point (52 atoms, 12 k-points): 44 s on 4 vCPUs (AMD EPYC).", "Our DFT code, HSE06 single point (52 atoms, 18 k-points): 5.4 min on 32 vCPUs (AMD EPYC).", "Our DFT code, r²SCAN single point with band energies (52 atoms, 30 k-points, bands at 4 k-points): 25 s on 16 vCPUs (AMD EPYC).", "Our DFT code, r²SCAN DFPT Γ-point phonons, permittivity and Born charges with their ground state (52 atoms, 30 k-points, further k-points of its own for the field's response): 9.4 min on 16 vCPUs (AMD EPYC).", "pydefect, finite-size charge corrections, 15 runs: 2 to 5 s each on 4 vCPUs, summing to 42 s.", "Its runs, timed or not, include those on the perfect crystal, and the semilocal search for the defect's structures."]}}